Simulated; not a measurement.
{"title": "On fluorinated monoclinic ZrO₂(-111), with 18.0 F per nm², one Zr atom takes 1 CH₃CN", "sort": "ligand addition", "process": "A model of a step in thermal atomic layer etching. Materials and reagents are varied systematically, so this pair needn't be a known or workable etch.", "surface": "fluorinated monoclinic ZrO₂(-111), with 18.0 F per nm². The reacting atom is one of the top Zr atoms, chosen for its bonds to F. As prepared it has 5 F and 3 O as neighbours, of which 1 F is terminal. But the starting surface here is a rebuilt form that a search found, 0.85 eV below the prepared one in r²SCAN+rVV10, in which the Zr atom has already come out onto the surface, 6.4 Å from its site, and has 6 F as neighbours. An O and an F have also traded sites 8 Å from that atom, which gives 0.2 eV of that gain.", "notation": "Each energy is that of its equation's right side less the left, so it's negative where energy is released. What isn't in square brackets is a gas.", "series": [{"series": "On fluorides and fluorinated surfaces, a metal atom takes 1 CH₃CN", "what_changes": "the surface", "here": "fluorinated monoclinic ZrO₂(-111), with 18.0 F per nm²"}, {"series": "On fluorinated monoclinic ZrO₂(-111), with 18.0 F per nm², one Zr atom takes 1 of a neutral base", "what_changes": "the ligand", "here": "CH₃CN"}, {"series": "On fluorinated monoclinic ZrO₂(-111), with 18.0 F per nm², one Zr atom takes one CH₃CN after another", "what_changes": "their number", "here": 1}], "method": {"slab": "The slab was cut from the bulk crystal, with 3 trilayers, of which the lowest is held. Some of the top layer's O were each exchanged for two F, at places that were sought with the learned potential PET-MAD and ranked in r²SCAN+rVV10. That layer is an oxyfluoride, with about a quarter of the F below the surface. Its back has the same ending, which is held too. For this record DFT relaxed all but the 48 held atoms of the slab's 132 (Zr₃₆O₄₈F₄₈), in a periodic cell of 11.97 by 12.18 Å at 114° (1.33 nm²) that is 30 Å high.", "dft": "Plane-wave PAW DFT in our DFT code, with a cutoff of 570 eV (around which the plane waves fade out), the Γ point alone, Gaussian smearing of 0.02 eV and a dipole correction. Each gas is one molecule in a box, at the same cutoff. Structures were converged on r²SCAN+rVV10's own forces, to 0.03 eV/Å unless a doubt says otherwise, by our optimiser, in which a learned potential only chooses the next point. Each energy is then a single point with a search for lower electronic states, magnetic ones included. The values in HSE06-D3(BJ), rev-vdW-DF2, RPBE and ωB97M-V are such single points on r²SCAN+rVV10's structures, and not those methods' own minima or saddles. RPBE has no dispersion term, so can put a state that dispersion binds, as it does a large adsorbed molecule, far too high.", "search": "Each changed surface was searched with the potential PET-MAD-S 1.6, learned from r²SCAN without spin, with D3(BJ) added, in 576 to 768 relaxations from random starts, short hot dynamics, ligands placed anew and hops of anions. Only forms in which every ligand is whole and bonded to the reacting atom, and no other metal atom has moved by over 1.6 Å, were counted. Those counts include a deeper search, from new starts and with more moves of anions, for the starting surface, the surface with 1 CH₃CN on its Zr atom and the surface without its Zr atom and 4 F. The prepared surface stays the start unless DFT puts another form over 0.1 eV lower. A further search began from a form of the state before that DFT had relaxed. The vacancy was also searched without the limit on moves, which found nothing over 0.1 eV below the given form. More starts were then made from these states' forms and their relatives' (with other ligands, or more or fewer, on this slab or a like one), and most were first relaxed and ranked with a second learned potential. Such a start led DFT to the given form of [the starting surface], [the surface with 1 CH₃CN on its Zr atom] and [the surface without its Zr atom and 4 F]. This record's counts and times leave out that ranking, and the starts that weren't kept. Molecules' shapes and spins were searched with the learned potential OrbMol-v2. DFT relaxed the lowest one or few of each, and its own lowest is given. A lower form may exist."}, "known_errors": ["This sort of step hasn't been checked against measurements on surfaces.", "A search with twice the effort and another seed led DFT to a form of one of the changed surfaces over 0.1 eV lower in 11 of 46 repeated cases (by up to 1.33 eV). Those repeats were made without any deeper search. On halides, slabs with 1.5 to 2.1 times the atoms changed 12 cases' energies by 0.076 eV on average (2.1% of their mean size), and by at most 0.22. VASP, on the same structures and where it found the same total moments, changed 26 cases' energies by 0.035 eV on average (1.3% of their mean size), and by at most 0.18. A finer k-mesh changed 24 cases' energies by 0.007 eV on average (0.2% of their mean size), and by at most 0.08.", "With two or more ligands on the atom, one search alone can miss a far lower form. ", "Molecules and crystals passed our check of the changes between like cases, against measured or tabulated enthalpies, which include the vibrations that these energies lack. r²SCAN+rVV10's mean errors, with their shares of the enthalpies' mean size, were 0.17 eV (5%) for 19 sublimations of halides, 0.10 eV (9%) for 13 gaseous dimers and adducts, 0.31 eV (33%) for 9 gas reactions that each exchange two to four F for Cl (half of it from InF₃ alone) and 0.33 eV (35%) for 4 reactions that form gaseous acetylacetonates. In the first two groups its values mostly lie above the enthalpies. On r²SCAN+rVV10's structures the four shares were 4, 8, 50 and 52% in HSE06-D3(BJ); 11, 10, 39 and 46% in rev-vdW-DF2; 43, 42, 41 and 53% in RPBE; 4, 5, 35 and 24% in ωB97M-V.", "Energies are electronic ones, extrapolated to no smearing, with no zero-point, thermal or entropy terms and no spin–orbit coupling. They hold for this slab and coverage, and the slab's size wasn't varied for this case.", "These are differences between minima. No barrier was calculated, nor any decomposition of the ligands, and each gas is the one written molecule, though some would condense or form larger ones."], "values": [{"quantity": "energy to take up the last ligand", "definition": "[the starting surface] + CH₃CN → [the surface with 1 CH₃CN on its Zr atom]", "eV": {"r²SCAN+rVV10": -1.66, "HSE06-D3(BJ)": -1.65, "rev-vdW-DF2": -1.36, "RPBE": -0.12, "ωB97M-V": -1.71}, "agreement": "The 4 methods with dispersion agree on the sign, and span 0.35 eV, or 21% of r²SCAN+rVV10's value. RPBE, without dispersion, has the same sign as r²SCAN+rVV10."}, {"quantity": "energy for the atom to leave with its ligands", "definition": "[the surface with 1 CH₃CN on its Zr atom] → [the surface without its Zr atom and 4 F] + ZrF₄(CH₃CN)", "eV": {"r²SCAN+rVV10": 3.5, "HSE06-D3(BJ)": 3.36, "rev-vdW-DF2": 2.75, "RPBE": 0.55, "ωB97M-V": 3.62}, "agreement": "The 4 methods with dispersion agree on the sign, and span 0.87 eV, or 25% of r²SCAN+rVV10's value. RPBE, without dispersion, has the same sign as r²SCAN+rVV10."}, {"quantity": "energy for the atom to leave as its plain halide", "definition": "[the starting surface] → [the surface without its Zr atom and 4 F] + ZrF₄", "eV": {"r²SCAN+rVV10": 2.66, "HSE06-D3(BJ)": 2.46, "rev-vdW-DF2": 2.09, "RPBE": 0.89, "ωB97M-V": 2.71}, "agreement": "The 4 methods with dispersion agree on the sign, and span 0.62 eV, or 23% of r²SCAN+rVV10's value. RPBE, without dispersion, has the same sign as r²SCAN+rVV10."}, {"quantity": "energy of the whole removal from this site", "definition": "[the starting surface] + CH₃CN → [the surface without its Zr atom and 4 F] + ZrF₄(CH₃CN)", "eV": {"r²SCAN+rVV10": 1.85, "HSE06-D3(BJ)": 1.71, "rev-vdW-DF2": 1.39, "RPBE": 0.42, "ωB97M-V": 1.91}, "agreement": "The 4 methods with dispersion agree on the sign, and span 0.52 eV, or 28% of r²SCAN+rVV10's value. RPBE, without dispersion, has the same sign as r²SCAN+rVV10."}], "notes": ["With 1 CH₃CN, 1 of the surface's own O has changed site. That state's energy includes this, on which the methods can differ much."], "states": {"about": "All of these are r²SCAN+rVV10's, unless a key names another method. An atom's number is its place in the cell, and a bonded neighbour is any atom within about 1.3 times the sum of the covalent radii. A slab's gap and edges are those of the whole thin slab at its k-points, surface states and underside included, so they aren't the material's own. Where a molecule has no bound empty level, its LUMO is a state of its box. The dipole is the whole cell's, and is positive where its positive end is on top. Numbers differ from state to state. Positions are those of the reacting atom, its ligands and their bonded neighbours, or of the atoms around a vacancy, with the vacuum along +z.", "each": [{"state": "the starting surface", "formula": "Zr₃₆O₄₈F₄₈", "other_starts_relaxed_by_dft_lie_higher_by_eV": [0.19, 0.33, 0.33, 0.37, 0.37, 0.43, 0.43, 0.85], "bonded_neighbours_Å": {"Zr112": "F128 1.89, F131 1.89, F95 1.90, F124 2.22, F130 2.22, F127 2.24"}, "bonds_that_tie_it_to_the_surface_Å": {"Zr112": [2.22, 2.22, 2.24]}, "bader_charges_e": {"Zr112": 2.82}, "gap_eV": {"r²SCAN+rVV10": 4.6, "HSE06-D3(BJ)": 5.74}, "band_edges_from_the_vacuum_eV": {"r²SCAN+rVV10": {"highest_filled": -9.79, "lowest_empty": -5.18}, "HSE06-D3(BJ)": {"highest_filled": -10.65, "lowest_empty": -4.91}}, "dipole_e_Å": -0.2, "positions_Å": "F95 0.27 -3.77 18.82; Zr112 -0.48 -2.16 18.16; F124 -1.20 -0.70 16.65; F127 0.88 -2.41 16.40; F128 -1.99 -1.82 19.26; F130 -1.85 -3.40 16.92; F131 0.73 -0.84 18.77"}, {"state": "the surface with 1 CH₃CN on its Zr atom", "formula": "Zr₃₆C₂H₃NO₄₈F₄₈", "other_starts_relaxed_by_dft_lie_higher_by_eV": [0.33, 0.33, 0.37, 0.65, 0.75, 1.15, 1.16, 1.36, 1.39], "bonded_neighbours_Å": {"Zr112": "F95 1.89, F131 1.89, F130 2.06, F127 2.15, F124 2.15, N133 2.26"}, "bonds_that_tie_it_to_the_surface_Å": {"Zr112": [2.06, 2.15, 2.15]}, "ligands'_bonds_to_metal_atoms_Å": ["CH₃CN: N133–Zr112 2.26"], "rise_from_its_starting_place_Å": -0.11, "bader_charges_e": {"Zr112": 2.84, "N133": -1.45, "sum over the ligands": 0.12}, "gap_eV": {"r²SCAN+rVV10": 4.58, "HSE06-D3(BJ)": 5.72}, "band_edges_from_the_vacuum_eV": {"r²SCAN+rVV10": {"highest_filled": -8.44, "lowest_empty": -3.87}, "HSE06-D3(BJ)": {"highest_filled": -9.3, "lowest_empty": -3.58}}, "dipole_e_Å": 0.8, "positions_Å": "F95 0.51 -3.35 19.02; Zr112 -0.46 -2.05 18.05; F124 -1.14 -0.60 16.62; F127 0.91 -2.38 16.43; F130 -1.75 -3.27 17.01; F131 -1.73 -1.52 19.34; N133 0.90 -0.32 18.59; C134 1.56 0.61 18.59; C135 2.40 1.77 18.58; H136 1.91 2.56 18.01; H137 2.58 2.10 19.60; H138 3.35 1.52 18.10"}, {"state": "CH₃CN", "formula": "C₂H₃N", "bader_charges_e": {"N1": -1.26}}, {"state": "the surface without its Zr atom and 4 F", "formula": "Zr₃₅O₄₈F₄₄", "other_starts_relaxed_by_dft_lie_higher_by_eV": [0.06, 0.09, 0.1, 0.12, 0.15, 1.17, 1.21, 1.3, 1.33, 1.37], "bonded_neighbours_Å": {"F123": "Zr105 1.89", "F126": "Zr111 1.89", "F121": "Zr102 1.89", "Zr105": "F123 1.89, F99 2.23, O92 2.12, O109 2.15, O89 2.19, O86 2.23, O79 2.25", "F124": "Zr106 1.90", "Zr112": "F127 1.88, F117 2.12, F100 2.24, F114 2.41, O85 2.06, O109 2.15, O89 2.16", "Zr106": "F124 1.90, F119 2.19, O88 2.11, O108 2.13, O85 2.16, O91 2.25, O80 2.30"}, "gap_eV": {"r²SCAN+rVV10": 4.55, "HSE06-D3(BJ)": 5.69}, "dipole_e_Å": 0.01, "positions_Å": "Zr105 8.45 9.46 14.56; Zr106 14.61 13.20 14.60; Zr112 11.37 10.92 15.24; F121 5.50 10.90 16.69; F123 8.24 9.57 16.44; F124 14.81 12.93 16.47; F126 4.81 7.33 17.01"}, {"state": "ZrF₄(CH₃CN)", "formula": "ZrC₂H₃NF₄", "bonded_neighbours_Å": {"Zr1": "F5 1.91, F3 1.92, F4 1.92, F2 1.92, N6 2.44"}, "bader_charges_e": {"Zr1": 2.77, "F2": -0.71, "F3": -0.71, "F4": -0.71, "F5": -0.7, "N6": -1.35}, "homo_lumo_gap_eV": {"r²SCAN+rVV10": 7.45, "HSE06-D3(BJ)": 8.91}, "positions_Å": "Zr1 8.30 10.53 7.51; F2 9.13 9.23 6.38; F3 6.46 10.24 7.99; F4 9.41 11.42 8.80; F5 8.08 11.96 6.25; N6 8.58 8.72 9.12; C7 8.71 7.87 9.88; C8 8.88 6.80 10.83; H9 9.33 7.19 11.74; H10 9.53 6.03 10.40; H11 7.91 6.36 11.06"}, {"state": "ZrF₄", "formula": "ZrF₄", "bonded_neighbours_Å": {"Zr1": "F5 1.90, F3 1.90, F2 1.90, F4 1.90"}, "bader_charges_e": {"Zr1": 2.75, "F5": -0.69}}]}, "run_times": ["r²SCAN+rVV10 relaxation in our DFT code, with the learned potential PET-MAD choosing the steps, 40 runs (127 to 138 atoms): 41 to 319 s each on 16 vCPUs (AMD EPYC, AMD EPYC 9755, Intel Xeon).", "r²SCAN+rVV10 single point in our DFT code, with a search for lower electronic states, 40 runs (127 to 138 atoms): 79 to 556 s each on 16 vCPUs (AMD EPYC, AMD EPYC 9755, Intel Xeon, Intel Xeon 6975P-C).", "search for low forms with the learned potential PET-MAD and D3(BJ), 9 runs (127 to 138 atoms): 1,412 to 5,855 s each on 16 vCPUs (AMD EPYC, Intel Xeon).", "search for low forms with the learned potential PET-MAD and D3(BJ), 2 runs (132 atoms): 2,909 to 4,368 s each on 32 vCPUs (AMD EPYC, Intel Xeon).", "rev-vdW-DF2 single point in our DFT code, with a search for lower electronic states, 4 runs (127 to 138 atoms): 92 to 159 s each on 16 vCPUs (AMD EPYC 9755).", "RPBE single point in our DFT code, with a search for lower electronic states, 4 runs (127 to 138 atoms): 79 to 111 s each on 16 vCPUs (AMD EPYC 9755).", "HSE06-D3(BJ) single point in our DFT code, with a search for lower electronic states, 4 runs (127 to 138 atoms): 18 to 22 s each on one H100.", "ωB97M-V single point in our DFT code, with a search for lower electronic states, 4 runs (127 to 138 atoms): 46 to 63 s each on one H100.", "search for a molecule's low forms with the learned potential OrbMol-v2, 3 runs (5 to 11 atoms): 13 to 19 s each on 8 vCPUs (AMD EPYC, Intel Xeon).", "r²SCAN+rVV10 relaxation of a molecule in our DFT code, with the learned potential OrbMol-v2 choosing the steps, 3 runs (5 to 11 atoms): 17 to 47 s each on 16 vCPUs (AMD EPYC, Intel Xeon).", "r²SCAN+rVV10 single point of a molecule in our DFT code, with a search for lower electronic states, 3 runs (5 to 11 atoms): 44 to 152 s each on 8 vCPUs (AMD EPYC, AMD EPYC 9755, Intel Xeon).", "rev-vdW-DF2 single point of a molecule in our DFT code, with a search for lower electronic states, 3 runs (5 to 11 atoms): 20 to 54 s each on 8 vCPUs (AMD EPYC, Intel Xeon).", "RPBE single point of a molecule in our DFT code, with a search for lower electronic states, 3 runs (5 to 11 atoms): 12 to 27 s each on 8 vCPUs (AMD EPYC, AMD EPYC 9755).", "HSE06-D3(BJ) single point of a molecule in our DFT code, with a search for lower electronic states (6 atoms): 26 s on 8 vCPUs (AMD EPYC).", "a run of our DFT code that needed more memory (6 atoms): 226 s on 8 vCPUs (Intel Xeon).", "ωB97M-V single point of a molecule in our DFT code, with a search for lower electronic states (6 atoms): 77 s on 16 vCPUs (AMD EPYC).", "HSE06-D3(BJ) single point of a molecule in our DFT code, with a search for lower electronic states (11 atoms): 10 s on one H100.", "ωB97M-V single point of a molecule in our DFT code, with a search for lower electronic states (11 atoms): 19 s on one H100.", "HSE06-D3(BJ) single point of a molecule in our DFT code, with a search for lower electronic states (5 atoms): 12 s on one H200.", "ωB97M-V single point of a molecule in our DFT code, with a search for lower electronic states (5 atoms): 14 s on one H200."]}